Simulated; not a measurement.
{"film": "amorphous Ga–Zn oxide (Ga:Zn = 5:1)", "defect": "one H in an oxygen vacancy", "method": "Plane-wave PAW DFT in VASP 6.6.1, with the potentials In_d, Ga_d_GW, Zn, O and H, at 450 eV, in a periodic amorphous cell of about 72 metal atoms, made self-consistent at the one k-point (¼, ¼, ¼). Each run begins with a rough one in PBEsol, which in a charged cell gives a BRMIX warning, as it starts from neutral atoms. Every run is a single point at a structure that r²SCAN relaxed in our DFT code, in a cell that a learned potential had quenched. A defect's structure is a minimum from a search about one site. It needn't be the lowest there, nor its charge the stable one. The cell has one defect for about 100 O, and a uniform background cancels any charge. Its O are matched to the perfect film's by the least movement, which also names any vacant site, and a distance from the defect is from the nearest of that site and its H. r²SCAN and LAK are meta-GGAs, and HSE06 is a screened hybrid. A hyperfine coupling, as ESR or ENDOR sees it, is between the cell's one unpaired electron and a nucleus, with the atoms at rest, scalar relativity and no spin–orbit coupling. It has an isotropic (Fermi contact) part and a dipolar one, and its principal values include both. The core's polarisation is included for O, and left out for the metals. The nuclear g-factors are 5.586 for ¹H, −0.758 for ¹⁷O, 1.231 for ¹¹⁵In, 1.344 for ⁶⁹Ga and 0.350 for ⁶⁷Zn, from PySCF's table. An atom's spin is that within its own sphere, so the atoms' spins add up to less than one, and H's small sphere holds only about 37% of a neutral H atom's. The spread is the share of the atoms over which the spin lies, by the participation ratio of their spins' sizes. The pattern's standard deviation is that in field of all the ESR lines together, resolved splittings included, from the couplings of all the cell's In, Ga and H, taken as those isotopes, over all directions, at a g of 2 and in a much greater field. It isn't one line's width, and where one nucleus gives most of it, ESR may see separate lines. In, Ga and Zn count as bonded to O within 2.65, 2.35 and 2.5 Å, and to H within 2.45, 2.2 and 2.25, and H to O within 1.3.", "film's_making": "The film is modelled by 8 cubic, periodic and stoichiometric cells of 174 atoms, with no surface and no hydrogen of their own. A learned potential cooled each from a melt, at 10 K/ps from 1,900 to 700 K, at no pressure. r²SCAN relaxed the cells to zero pressure, though a cube keeps a shear stress of about 1 GPa, and aged them: it put a vacancy (neutral, and +2) or a proton at each O, or a hydride beside each metal atom, relaxed, undid that and relaxed again, and kept any form that was over 0.04 eV lower with no O–O or metal–metal bond. A wider search can still find lower ones. A sputtered or ALD film isn't made so, and its structure may differ.", "known_errors": "Such a form is almost never the stable one, and many sites have none. Of about 2,100, 99% lay over the mean of the two neighbouring charges in HSE06, and a neutral H atom by 1.7 to 3.2 eV. In eight small radicals in r²SCAN, each element's largest principal values were on average within 3% of those of PySCF with all electrons. In another, whose spin lies in a p orbital of O, r²SCAN's isotropic part there was 50% too large, and HSE06's 4%. At a Zn with spin in its d shell, the core's term that is left out can exceed the isotropic coupling. In six defects' cells in r²SCAN, four k-points moved the largest isotropic coupling by at most 3%, though in three the gap closed, so a larger cell, which wasn't tried, might not hold the electron so. LAK's and HSE06's values are at r²SCAN's structure, and would differ at their own. No second code has repeated a film.", "lab_check": "Against the largest principal values at ten nuclei, of interstitial Zn in ZnSe, H in CaF₂, muonium in MgO and the radicals ZnH, GaO and InO, HSE06's median miss was 5%, with eight within 30%, which passes our bars of 15% and three quarters. r²SCAN's was 5%, and LAK's 6%. But the only Ga and In among them, in GaO and InO, were 46 and 68% too small in HSE06, 30 and 44% in r²SCAN, and 10 and 12% in LAK. We found no measured coupling of a vacancy, or in a film.", "series": "Hyperfine couplings: single H atoms in oxygen vacancies in amorphous Ga–Zn oxide (Ga:Zn = 5:1)", "cell": {"name": "cell 4, site 130, from a later search", "atoms_with_no_defect": "Ga60 Zn12 O102", "side_Å": 12.78, "film's_density_g/cm³": 5.2}, "charge": "0", "hydrogen_is": "H on metal", "metals_about_the_vacant_site_in_the_perfect_film": "Ga3", "atoms_within_4_Å_of_the_defect_or_described_below,_by_their_numbers_in_this_cell,_xyz_in_Å": "the vacant site: 0.64 -1.71 2.22; H 173: 0.00 0.00 0.00; Ga 44: 0.37 -1.53 0.08; Ga 3: 1.23 -2.76 3.41; O 90: -1.01 -1.69 1.52; Ga 55: -0.54 -0.57 2.94; O 166: 2.04 -2.22 0.72; O 86: 1.56 -0.82 -1.70; O 160: -0.27 2.13 -1.54; O 144: 0.79 0.65 3.54; Ga 52: 0.12 -0.38 -2.73; O 156: 0.53 2.50 1.21; Ga 33: -2.03 1.51 -1.28; O 111: 2.54 -1.84 4.38; O 76: -1.77 0.73 2.18; O 130: 2.06 -4.26 2.61; O 121: -1.65 -0.02 -2.47; Ga 27: -2.69 -0.91 0.93; O 117: -0.05 -3.96 4.08; O 107: 2.93 0.60 0.50; O 74: -0.49 -2.87 -0.89; Zn 62: 2.61 1.00 -1.36; Zn 63: 2.04 1.53 1.95; Ga 20: -1.21 2.45 1.82; O 159: -3.29 0.32 -0.36; O 150: -1.78 -0.62 4.32; Ga 34: 2.08 -0.05 4.80; Ga 38: 2.68 -4.07 0.86; Ga 21: 3.56 -1.08 0.57; Ga 8: 0.70 3.41 -0.42; O 95: -2.33 2.75 0.36; O 131: 3.42 0.69 3.63; O 128: 2.23 2.92 -1.55; Zn 61: 3.72 -3.15 5.20", "electrons": "one more than O²⁻, OH⁻, H⁻ and H₂ need", "energy_over_the_mean_of_the_two_neighbouring_charges'_forms_in_HSE06_in_dft,_which_is_positive_if_this_form_is_never_the_stable_one_eV": 1.2, "spin's_spread": {"r²SCAN": 0.036, "LAK": 0.036, "HSE06": 0.032}, "atom_with_the_most_spin_in_its_sphere": {"r²SCAN": "Ga 3", "LAK": "Ga 3", "HSE06": "Ga 3"}, "nuclei,_which_are_any_H_and_the_atoms_with_the_most_spin_or_contact_density": [{"nucleus": "¹H of atom 173", "neighbours_(and_how_many_O_each_metal_has)": "Ga at 1.57 Å (4 O); nearest O at 2.45 and 2.49 Å", "spin_in_s,_p_and_d": {"r²SCAN": "0.004 0.000 0.000", "LAK": "0.003 0.000 0.000", "HSE06": "0.003 0.000 0.000"}, "isotropic_coupling_MHz": {"r²SCAN": 14.8, "LAK": 12.1, "HSE06": 11.8}, "principal_values_MHz": {"r²SCAN": [13.7, 13.8, 17.0], "LAK": [11.0, 11.0, 14.3], "HSE06": [10.6, 10.7, 14.0]}}, {"nucleus": "⁶⁹Ga of atom 3", "neighbours": "O at 1.87, 1.88 and 1.90 Å; nearest metal Ga at 2.86 Å", "from_the_defect_Å": 1.7, "in_the_perfect_film": "O at 1.81, 1.84, 1.85 and 1.87 Å; nearest metal Zn at 2.98 Å", "moved_from_there_Å": 0.16, "spin_in_s,_p_and_d": {"r²SCAN": "0.121 0.108 0.011", "LAK": "0.123 0.108 0.010", "HSE06": "0.124 0.111 0.013"}, "isotropic_coupling_MHz": {"r²SCAN": 2360, "LAK": 2417, "HSE06": 2379}, "principal_values_MHz": {"r²SCAN": [2289, 2293, 2499], "LAK": [2343, 2344, 2565], "HSE06": [2306, 2308, 2522]}}, {"nucleus": "¹⁷O of atom 111", "neighbours_(and_how_many_O_each_metal_has)": "Ga at 1.87 Å (3 O), Ga at 1.90 Å (5 O), Zn at 1.94 Å (3 O)", "from_the_defect_Å": 2.88, "in_the_perfect_film": "Ga at 1.84 Å (4 O), Ga at 1.91 Å (5 O), Zn at 1.92 Å (3 O)", "moved_from_there_Å": 0.1, "spin_in_s,_p_and_d": {"r²SCAN": "0.008 0.073 0.000", "LAK": "0.008 0.076 0.000", "HSE06": "0.008 0.071 0.000"}, "isotropic_coupling_MHz": {"r²SCAN": -71, "LAK": -73, "HSE06": -69}, "principal_values_MHz": {"r²SCAN": [-56, -56, -101], "LAK": [-58, -58, -101], "HSE06": [-54, -55, -99]}}, {"nucleus": "¹⁷O of atom 90", "neighbours_(and_how_many_O_each_metal_has)": "Ga at 1.87 Å (4 O), Ga at 1.95 Å (5 O), Ga at 2.00 Å (4 O)", "from_the_defect_Å": 1.79, "in_the_perfect_film": "Ga at 1.84 Å (4 O), Ga at 1.91 Å (5 O), Ga at 2.03 Å (5 O)", "moved_from_there_Å": 1.39, "spin_in_s,_p_and_d": {"r²SCAN": "0.008 0.066 0.000", "LAK": "0.008 0.068 0.000", "HSE06": "0.008 0.063 0.000"}, "isotropic_coupling_MHz": {"r²SCAN": -70.0, "LAK": -74.2, "HSE06": -68.5}, "principal_values_MHz": {"r²SCAN": [-56.3, -57.1, -96.6], "LAK": [-61.2, -61.8, -99.7], "HSE06": [-55.0, -55.8, -94.7]}}, {"nucleus": "⁶⁹Ga of atom 55", "neighbours": "O at 1.86, 1.87, 1.89 and 1.94 Å; nearest metal Ga at 2.86 Å", "from_the_defect_Å": 1.79, "in_the_perfect_film": "O at 1.87, 1.88, 1.91, 1.92 and 2.03 Å; nearest metal Ga at 2.81 Å", "moved_from_there_Å": 0.35, "spin_in_s,_p_and_d": {"r²SCAN": "0.014 0.029 0.020", "LAK": "0.012 0.027 0.020", "HSE06": "0.014 0.031 0.021"}, "isotropic_coupling_MHz": {"r²SCAN": 250, "LAK": 223, "HSE06": 252}, "principal_values_MHz": {"r²SCAN": [219, 226, 305], "LAK": [190, 196, 282], "HSE06": [221, 227, 310]}}, {"nucleus": "⁶⁹Ga of atom 27", "neighbours": "O at 1.87, 1.88, 1.90, 1.95 and 2.25 Å; nearest metal Ga at 2.89 Å", "from_the_defect_Å": 2.99, "in_the_perfect_film": "O at 1.83, 1.84, 1.85 and 1.86 Å; nearest metal Ga at 2.94 Å", "moved_from_there_Å": 0.29, "spin_in_s,_p_and_d": {"r²SCAN": "0.005 0.005 0.001", "LAK": "0.005 0.005 0.001", "HSE06": "0.004 0.005 0.001"}, "isotropic_coupling_MHz": {"r²SCAN": 90.5, "LAK": 85.8, "HSE06": 77.4}, "principal_values_MHz": {"r²SCAN": [86.6, 86.9, 98.1], "LAK": [81.6, 81.9, 94.0], "HSE06": [73.7, 74.0, 84.5]}}, {"nucleus": "⁶⁷Zn of atom 61", "neighbours": "O at 1.90, 1.91 and 1.94 Å; nearest metal Ga at 3.04 Å", "from_the_defect_Å": 4.52, "in_the_perfect_film": "O at 1.88, 1.90 and 1.92 Å; nearest metal Ga at 2.98 Å", "moved_from_there_Å": 0.15, "spin_in_s,_p_and_d": {"r²SCAN": "0.003 0.003 0.003", "LAK": "0.003 0.003 0.003", "HSE06": "0.003 0.003 0.002"}, "isotropic_coupling_MHz": {"r²SCAN": 14.8, "LAK": 13.3, "HSE06": 12.9}, "principal_values_MHz": {"r²SCAN": [13.5, 14.7, 16.2], "LAK": [12.1, 13.2, 14.8], "HSE06": [11.8, 12.7, 14.2]}}], "ESR_pattern's_standard_deviation_mT": {"whole": {"r²SCAN": 95.0, "LAK": 97.1, "HSE06": 95.7}, "without_the_nucleus_that_adds_most": {"r²SCAN": 10.9, "LAK": 9.8, "HSE06": 10.8}}, "run_times": ["r²SCAN single point with spin, and hyperfine couplings, in VASP (174 atoms): 1,327 s on 16 vCPUs (Intel Xeon).", "LAK single point with spin, and hyperfine couplings, in VASP (174 atoms): 1,835 s on 16 vCPUs (Intel Xeon).", "HSE06 single point with spin, and hyperfine couplings, in VASP (174 atoms): 4,863 s on 32 vCPUs (AMD EPYC)."]}